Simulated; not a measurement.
{"formula": "VCuSi", "space_group": "Pnma", "property": "electric field gradients and quadrupole couplings", "method": {"name": "r²SCAN", "program": "dft", "known_error": "In our tests on 74 crystals, none a known magnet or with a U, 83 quadrupole couplings lay typically 10% from the measured ones, but small ones can be far off, and in four salts with nearly degenerate d orbitals Fe's Mössbauer splittings were mostly 1.6 to 3 times too large."}, "notes": ["The gradients are for atoms at rest. Vzz is the tensor's principal value of largest size. A coupling is the size of eQVzz/h, for the isotope's tabulated quadrupole moment Q (Stone, IAEA, INDC(NDS)-0833, 2021)."], "caution": "Some of these results are doubtful; see the notes after them.", "structure": {"cell": {"a": 6.076, "b": 3.512, "c": 7.126}, "sites": [["V", "4c", 0.0263, 0.25, 0.1611], ["Cu", "4c", 0.1435, 0.25, 0.559], ["Si", "4c", 0.2665, 0.25, 0.8626]], "relaxed_in": "r²SCAN", "starting_structure": "a calculated one from the Alexandria database"}, "values": {"sites": {"V": {"Vzz_1e21_V_per_m2": 1.12, "asymmetry": 0.55, "isotope": "51V", "quadrupole_coupling_size_MHz": 1.41, "highest_NQR_line_MHz": 0.292}, "Cu": {"Vzz_1e21_V_per_m2": -1.01, "asymmetry": 0.01, "isotope": "63Cu", "quadrupole_coupling_size_MHz": 5.38, "highest_NQR_line_MHz": 2.69}, "Si": {"Vzz_1e21_V_per_m2": 1.76, "asymmetry": 0.52}}}, "ground_state": {"method": "r²SCAN", "program": "dft", "energy_above_hull_meV_per_atom": 59, "magnetic_order": "antiferromagnetic"}, "notes_on_the_results": {"notes": ["Among the atoms of Cu, Vzz lies along 2 different directions.", "By Löwdin's projections, Cu's d orbitals hold 9.67 electrons, and dxy + dx²−y² − (dxz + dyz)/2 − dz² is −0.02, with z along the axis of Vzz. These counts move charge from anions to cations, so they compare only between sites with like neighbours, and to about 0.03 electron. A positive imbalance makes Vzz more positive, but uneven p orbitals, which aren't counted, often outweigh it.", "At V and Si, a coarser mesh of k-points may change the gradient by up to a quarter, or by 0.04 × 10²¹ V/m² where it is small.", "The gradients are those of the magnetic state, whose order, uneven filling of the orbitals or slight distortion can give a site a gradient or an asymmetry that the structure's symmetry forbids. Where it makes a site's atoms differ, the largest is given. Vzz runs from −1.01 to −0.64 at Cu, from +0.90 to +1.12 at V and from +1.55 to +1.76 at Si. An NQR line leaves out the hyperfine field of that order, which would split it.", "The remaining notes are on the crystal's structure and ground state.", "Only some starts reach its moments, and DFT often gives such a metal moments that the real one lacks, so this one's may not be real.", "In its magnetic order, a distortion shifts atoms by up to 0.01 Å, which is averaged out in the structure that is given."]}, "run_times": {"this_property": ["r²SCAN single point with electric field gradients, 2 runs (24 atoms, spin-polarised): 2.3 min (288 k-points) and 4.8 min (616 k-points) on 16 vCPUs (AMD EPYC).", "r²SCAN single point (24 atoms, 288 k-points, spin-polarised): 2.8 min on 16 vCPUs (AMD EPYC).", "Together these used 2.6 vCPU-hours."]}}